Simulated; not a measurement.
{"formula": "ZnSnO3", "space_group": "R3c", "property": "band gap's change with temperature", "method": {"name": "the non-adiabatic theory of Allen, Heine and Cardona, with r²SCAN's electrons and harmonic phonons from displaced atoms in a supercell, and a learned potential's thermal expansion", "program": "VASP 6.6.1, with our DFT code for the Born charges, the electronic permittivity and the expansion's effect on the gap; UPET 0.3.1 for the learned potentials; phonopy 4.13.0 to test the phonons; and our own scripts for the force constants, the longest polar waves, Fröhlich's estimate and the expansion", "known_error": "In our tests on tetrahedral group IV, III–V and II–VI semiconductors, 12 slopes near 300 K were typically 12% off measurement, mostly too gentle, and 15 zero-point shifts 40% off (most against the values in Miglio et al., arXiv:2011.12765), mostly too large in size, but other crystals may err far more: in LiH the method missed nearly all of the gap's measured fall from 0 to 300 K."}, "notes": ["Each shift, and each change of the cell, is from the static crystal, whose atoms are at rest. A band edge's shift is positive upward in energy. The edges' wave vectors are the ground state's, and a real or warm crystal may order its valleys otherwise. Excitons, spin–orbit coupling and the phonons' anharmonicity are left out.", "The thermal expansion is by the quasi-harmonic approximation to first order, in the learned potential PET-OMAD, on a structure that the potential relaxed and DFT didn't. Its strains are put on the cell that is given, and DFT gives their effect on the gap.", "Such potentials' expansions are typically 10 to 20% off measurement, and sometimes far more, and they often err on which axis expands more.", "The phonons were calculated in one supercell, of 120 atoms and with one wave vector for its electrons, and interpolated to a mesh of 14×14×14, with a correction for longer polar waves.", "A broadening of the levels by 20 meV leaves the polar phonons' part of the slope unsure by about 20%, and usually too steep.", "The interpolation has the atoms' dipoles but not their quadrupoles, which overstates the piezoelectric coupling to sound, and can steepen the gap's fall by a few hundredths of a meV/K.", "Fröhlich's binding, αħω, is what the field of the polar phonons alone would give a carrier at its band edge, and is only for comparison. Its mass is the square of the mean of √m over directions and over the edge's bands, a polar phonon's energy from the edge.", "The gap at 300 K is the ground state's gap without spin–orbit coupling plus the shift, so it has that gap's error.", "The remaining notes are on the crystal's structure and ground state.", "The gap of an oxide of Zn, Cd, In or tetravalent Sn in r²SCAN is often half the real one."], "caution": "The crystal's structure or ground state is in some doubt; see the notes after the results.", "values": {"slope_at_300_K_meV_per_K": -0.81, "zero_point_shift_meV": -437, "shift_at_300_K_meV": -574, "change_from_0_to_300_K_meV": -137, "band_gap_at_300_K_in_r²SCAN_eV": 1.43, "by_vibrations_at_a_fixed_lattice": {"slope_at_300_K_meV_per_K": -0.63, "zero_point_shift_meV": -384, "shift_at_300_K_meV": -489}, "by_thermal_expansion": {"slope_at_300_K_meV_per_K": -0.18, "zero_point_shift_meV": -54, "shift_at_300_K_meV": -85}, "valence_edge_at_a_fixed_lattice": {"at": "Γ", "slope_at_300_K_meV_per_K": 0.43, "zero_point_shift_meV": 266, "shift_at_300_K_meV": 338}, "conduction_edge_at_a_fixed_lattice": {"at": "Γ", "slope_at_300_K_meV_per_K": -0.2, "zero_point_shift_meV": -118, "shift_at_300_K_meV": -151}, "frohlich_coupling": {"hole": 4.6, "electron": 1.2}, "frohlich_binding_meV": {"hole": 290, "electron": 74}, "frohlich_mass_m_e": {"hole": 3.4, "electron": 0.23}, "mean_electronic_permittivity": 4.3, "mean_static_permittivity": 15.2, "mean_polar_phonon_meV": 63, "mean_phonon_meV": 43, "rms_displacement_along_one_axis_pm": {"O": {"0 K": 5.4, "300 K": 7.5}, "Zn": {"0 K": 4.2, "300 K": 8.0}, "Sn": {"0 K": 2.9, "300 K": 5.5}}, "volume_change_in_a_learned_potential_percent": {"0 K": 0.76, "300 K": 1.21}, "axes_change_at_300_K_in_a_learned_potential_percent": {"a": 0.36, "c": 0.48}}, "measured": ["Measured: band gap 3.4 eV."], "structure": {"cell": {"a": 5.27, "c": 14.02}, "sites": [["Zn", "6a", 0, 0, 0], ["Sn", "6a", 0, 0, 0.2179], ["O", "18b", 0.0358, 0.3569, 0.2876]], "relaxed_in": "r²SCAN", "starting_structure": "a calculated one from the Materials Project"}, "ground_state": {"method": "r²SCAN", "program": "our DFT code", "energy_above_hull_meV_per_atom": 32, "band_gap_eV": 2.0, "band_gap_with_spin_orbit_eV": 1.99, "magnetic_order": "none"}, "notes_on_the_results": {"notes": ["A second learned potential, PET-MAD, gives its own expansion, likewise of a structure that it relaxed, which moves the gap by −46 meV at 0 K and −72 meV at 300 K, with a slope of −0.150 meV/K.", "Halving that mesh moves the shifts at 0 and 300 K by 31 and 26 meV, and the slope by 0.04 meV/K.", "In VASP's runs for the vibrations, the gap between the wave vectors of the ground state's edges is 2.00 eV before any shift.", "The remaining notes are on the crystal's structure and ground state.", "Only estimates put some other structures of this formula higher, so one may still be lower. They rest partly on a stored DFT result in VASP's r²SCAN+rVV10, shifted by a fit to the scale of our DFT code's r²SCAN, and partly on a structure that a learned potential relaxed, and DFT didn't."]}, "run_times": {"this_property": ["Our DFT code, r²SCAN single point, 8 runs (10 atoms): from 7 s (5×5×5 k-mesh) to 14 s (7×7×7 k-mesh) on 4 vCPUs (AMD EPYC), summing to 89 s.", "Our DFT code, r²SCAN DFPT permittivity and Born charges with their ground state (10 atoms, 5×5×5 k-mesh, further k-points of its own for the field's response): 27 s on 4 vCPUs (AMD EPYC 9R45).", "The learned potential PET-OMAD, relaxation, and quasi-harmonic phonons in supercells (10-atom unit cell): 79 s on 4 vCPUs (AMD EPYC).", "Our DFT code, r²SCAN single point with band energies, 7 runs (10 atoms, 108 k-points, bands at 39 k-points): 10 to 12 s each on 4 vCPUs (AMD EPYC), summing to 76 s.", "The learned potential PET-MAD, relaxation, and quasi-harmonic phonons in supercells (10-atom unit cell): 54 s on 4 vCPUs (Intel Xeon)."]}}